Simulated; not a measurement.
{"formula": "BaYAgSe3", "space_group": "Cmcm", "property": "point defect", "of": {"defect": "interstitial H"}, "method": {"name": "r²SCAN+rVV10 supercell at one k-point, searched from several starting structures in PBEsol, corrected for its size, and set against HSE06's band edges", "program": "VASP 6.6.1, with our DFT code for the band edges and the permittivity, and pydefect 0.10.1 for the correction", "known_error": "Hydrogen's levels were 0.07 eV from measured ones on average in eight semiconductors; formation energies were 0.5 eV off for Schottky and Frenkel pairs, nearly all in halides, and a like calculation of neutral oxygen vacancies was 0.8 eV off."}, "notes": ["Charges from +1 to −1 were calculated, in a supercell of 48 atoms whose images lie 9.5 Å apart. There, at one mean-value k-point, away from Γ, VASP relaxed 13 defect structures with PBEsol, and then, with r²SCAN+rVV10, the best at each charge that the defect held. A relaxation stops, often at its first step in the second functional, once it is predicted to gain under 4 meV more in the first or 8 meV in the second, and that gain is counted. One that runs out of steps may have up to 50 meV left. The size correction (after Kumagai and Oba) uses a static permittivity of 12.8 to 16.5 by axis.", "H₂ is taken as no richer than at 1000 K and 1 bar, and all else is at 0 K.", "Only its likeliest places were calculated, so a lower one may have been missed. Only the nearest neighbours are listed, so longer bonds may be left out.", "The remaining notes are on the crystal's structure and ground state.", "r²SCAN+rVV10 puts Cu's and Ag's filled d levels too high, so such a compound's gap is typically 0.6 to 1.1 eV too narrow, and can close."], "structure": {"cell": {"a": 4.253, "b": 14.098, "c": 10.678}, "sites": [["Ag", "4c", 0, 0.4682, 0.25], ["Ba", "4c", 0, 0.7503, 0.25], ["Y", "4a", 0, 0, 0], ["Se", "4c", 0, 0.0787, 0.25], ["Se", "8f", 0, 0.3629, 0.0494]], "relaxed_in": "r²SCAN+rVV10", "starting_structure": "a measured one from the Crystallography Open Database"}, "values": {"host_band_gap_eV": 2.07, "stable_charges": [1, -1], "transition_levels": [{"charges": "+1/-1", "above_valence_band_eV": 1.22, "below_conduction_band_eV": 0.86}], "formation_energy_with_fermi_level_at_valence_band_top_eV": {"+1": 0.83, "-1": 3.26}, "formation_energy_with_fermi_level_in_mid_gap_eV": 1.87, "growth_for_these_energies": {"favours_the_defect": "most", "chemical_potentials_from_elements_at_0_K_eV": {"H": -0.71}, "in_equilibrium_with": ["H₂ gas at 1000 K and 1 bar"]}}, "ground_state": {"method": "r²SCAN+rVV10", "program": "our DFT code", "energy_above_hull_meV_per_atom": 0, "magnetic_order": "none"}, "notes_on_the_results": {"notes": ["Aligned by the mean electrostatic potential, HSE06's valence-band top lies 0.32 eV below r²SCAN+rVV10's, and its conduction-band bottom 0.15 eV above r²SCAN+rVV10's, whose gap is 1.60 eV with the supercell's settings. Unless it is said below, a deep level stays put while those edges move, so its depth changes by that edge's shift.", "The level (+1/−1) takes more than one electron at once (negative U), and there the charge 0 lies 0.43 eV higher with its electron self-trapped (and its self-interaction taken out).", "At a charge of +1, it has 1 Se at 1.50 Å. At a charge of −1, it has 1 Y at 1.97 Å, 1 Ba at 2.32 Å and 1 Ag at 2.39 Å.", "The following capture's numbers are only for information, and aren't settled, since one of its two states is never stable. At a charge of 0 the defect can capture a hole from the valence-band top, which frees 1.65 eV. The atoms then move, by 4.0 amu^½ Å in mass-weighted distance, and give 1.01 eV to phonons, so the emission peaks at 0.64 eV. Of that relaxation, 0.13 eV is the correction for the cell's size, mostly for the ions' polarisation beyond it. The motion and its forces are only those within the cell. By the forces that set off that motion, the phonons' mean energy is 117 meV, and so the Huang–Rhys factor is 8.6. That makes the band 0.81 eV wide at half its height in the cold, and 0.82 eV at 300 K. The two states' parabolas cross 0.10 eV up, which is the classical barrier to capture without light. Any error in HSE06's gap passes into these energies. This capture is at the level (+1/0), 1.65 eV above the valence-band top and 0.43 eV below the conduction-band bottom. That isn't among the levels above, since the state at a charge of 0 misses being stable by 0.43 eV where it comes nearest. In that state the electron traps itself. 29% of its orbital is on one Se, with 18% on one H and 14% in all on two Y nearby. The Se's bond to H, of 1.50 Å, lengthens by 0.29 Å, its bond to Ag, of 2.63 Å, hardly changes, its 2 bonds to Y, of 3.04 Å, shorten by 0.13 Å, and its 3 bonds to Ba, of 3.63 to 3.66 Å, shorten by between 0.02 and 0.10 Å.", "With the Fermi level at the valence-band top, the formation energy is 2.48 eV at a charge of 0. By these runs that charge is never stable."]}, "run_times": {"this_property": ["Our DFT code, r²SCAN single point, 2 runs (12 atoms): 15 s (48 k-points) and 25 s (144 k-points) on 4 vCPUs (AMD EPYC).", "Our DFT code, r²SCAN single point with band energies (12 atoms, 48 k-points, bands at 52 k-points): 10 s on 16 vCPUs (AMD EPYC).", "Our DFT code, r²SCAN single point with band energies, 2 runs (12 atoms): 11 s (48 k-points, bands at 8 k-points) and 13 s (81 k-points, bands at 4 k-points) on 4 vCPUs (AMD EPYC).", "Our DFT code, HSE06 single point (12 atoms, 48 k-points): 1.8 min on 16 vCPUs (AMD EPYC).", "Our DFT code, r²SCAN DFPT Γ-point phonons, permittivity and Born charges with their ground state (12 atoms, 81 k-points, further k-points of its own for the field's response): 76 s on 16 vCPUs (AMD EPYC).", "pydefect, finite-size charge corrections, 18 runs: 2 to 3 s each on 4 vCPUs, summing to 47 s.", "Its runs, timed or not, include those on the perfect crystal, and any on an element, but not those behind its hull of competing phases."]}}